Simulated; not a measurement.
{"formula": "ZrAu2Zn2", "space_group": "Cmcm", "property": "plasma frequency and Fermi velocity", "method": {"name": "r²SCAN", "program": "The DFT code and BoltzTraP2 26.3.1", "known_error": "In our tests on 28 metals, its plasma frequencies missed the measured ones by 13% in the median and were mostly too high, most of all in the magnets Fe and FeSn, at 1.7 and 2.6 times the measured."}, "notes": ["BoltzTraP2 interpolated the bands from 216 irreducible k-points. The sums over the Fermi surface are at 300 K, without spin–orbit coupling. The plasma frequency is Drude's, unscreened. All electrons are taken to have one mean free path λ, which isn't calculated. Correlations that make electrons heavier are left out."], "values": {"plasma_frequency_eV": 4.38, "rms_fermi_velocity_1e5_m_per_s": 6.47, "resistivity_times_mean_free_path_1e-16_ohm_m2": 17.8, "lowest_plasma_frequency_eV": 3.19, "highest_plasma_frequency_eV": 5.21, "resistivity_times_mean_free_path_along_best_axis_1e-16_ohm_m2": 13.4, "resistivity_times_mean_free_path_along_worst_axis_1e-16_ohm_m2": 31.3}, "structure": {"cell": {"a": 4.372, "b": 17.216, "c": 4.552}, "sites": [["Zr", "4c", 0, 0.1465, 0.25], ["Au", "4c", 0, 0.7478, 0.25], ["Au", "4c", 0, 0.9501, 0.25], ["Zn", "4c", 0, 0.3524, 0.25], ["Zn", "4c", 0, 0.5403, 0.25]], "relaxed_in": "r²SCAN", "starting_structure": "a calculated one from the Alexandria database"}, "ground_state": {"method": "r²SCAN", "program": "dft", "energy_above_hull_meV_per_atom": 39, "magnetic_order": "none"}, "notes_on_the_results": {"notes": ["The plasma frequency is 5.21 eV along c, 4.51 along a and 3.19 along b, with a root mean square of 4.38. On their own k-mesh, these sums have 0.30 states per eV and atom at the Fermi level.", "The resistivity times λ is 13.4 × 10⁻¹⁶ Ω m² along c, 16.3 along a and 31.3 along b, with a harmonic mean of 17.8."]}, "run_times": {"this_property": ["r²SCAN single point with band energies, 3 runs (10 atoms, 280 k-points): from 11 s (bands at 96 k-points) to 20 s (bands at 320 k-points) on 16 vCPUs (AMD EPYC), summing to 48 s.", "BoltzTraP2, band interpolation and Boltzmann transport, 2 runs (10 atoms, 6 bands): 7 s (96 irreducible k-points) and 7 s (216 irreducible k-points) on 4 vCPUs (AMD EPYC).", "Together these used 14 vCPU-minutes."]}}